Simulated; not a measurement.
{"formula": "Ga4As3P", "space_group": "P-43m", "property": "vacancy", "of": {"defect": "Ga vacancy", "charge": 0}, "method": {"name": "r²SCAN supercell, relaxed in a fixed cell", "program": "dft", "known_error": "In 25 pure metals the vacancy's energy was 0.3 eV from the measured one on average and up to 1.1 eV off, and five vacancies other than O's in compounds with a gap were 0.2 to 1.1 eV too low; no alloy or metallic compound was checked, and of magnetic compounds only two oxides, whose O vacancies were 0.3 and 0.9 eV too high."}, "notes": ["It is in a supercell of 64 atoms that repeats every 11.2 Å.", "In the compound the chemical potential of Ga is at most its element's, and wherever it is lower, the vacancy costs less by as much.", "This functional tends to spread holes that may really be localised, with a distortion and a deep level, and no starting structure was made to localise a single one.", "Only the neutral defect was calculated, though in a crystal with a gap a charged one may cost less.", "The remaining notes are on the crystal's structure and ground state.", "The gap in r²SCAN is typically 20 to 30% too narrow, by our tests."], "caution": "Some of these results are doubtful; see the notes after them.", "structure": {"cell": {"a": 5.611}, "sites": [["Ga", "4e", 0.2457, 0.2457, 0.2457], ["As", "3c", 0, 0.5, 0.5], ["P", "1a", 0, 0, 0]], "relaxed_in": "r²SCAN", "starting_structure": "an ordered model of a disordered alloy, made by putting other elements into a structure from the Materials Project or the Crystallography Open Database and relaxing it with the learned potential PET-OMat"}, "values": {"formation_energy_with_its_atom_put_in_its_element_eV": 3.9, "the_same_with_no_atom_moved_eV": 4.2, "element_as": "α-Ga (space group Cmce)", "change_of_net_moment_muB": 0.9}, "ground_state": {"method": "r²SCAN", "program": "dft", "energy_above_hull_meV_per_atom": 5, "magnetic_order": "none"}, "notes_on_the_results": {"notes": ["The energy with no atom moved is rough, since it adds the gain by relaxing as found on the relaxation's coarser k-points.", "Relaxing moves the nearest atoms: 1 P by 0.06 Å inwards; 3 As by 0.23 Å inwards. The distances that shorten by 0.4 Å or more, to under 3.6 Å, are 3 As–As from 3.97 to 3.57 Å.", "The crystal's gap in r²SCAN is 1.28 eV, and the vacancy leaves 3.0 holes in the valence band or near it. Electrons or holes crowd the band of so small a cell, and an estimate of that, 0.09 eV, has been taken off the energy.", "The final run's finer k-points raised the vacancy's energy by 0.30 eV, which is included. A learned potential (PET-OMat) gave DFT its first guess, and found no other low minimum by pushing the atoms around this vacancy. Two further starting structures for DFT had a new bond between two of the vacancy's anions. Those gave no clearly lower form."]}, "run_times": {"this_property": ["The learned potential PET-OMat, relaxations of a supercell with a vacancy (63 atoms, 1 defect position): 38 s on 16 vCPUs (Intel Xeon).", "r²SCAN relaxation in a fixed cell, 7 runs (4 k-points): from 17 s (63 atoms, 4 steps) to 50 s (63 atoms, spin-polarised, 4 steps) on 16 vCPUs (AMD EPYC), summing to 4.1 min.", "r²SCAN single point, 8 runs (63 atoms, spin-polarised): from 19 s (4 k-points) to 1.7 min (3×3×3 k-mesh) on 16 vCPUs, summing to 5.1 min.", "r²SCAN single point, 2 runs (8 atoms): 6 s (32 k-points) and 7 s (6×6×6 k-mesh) on 4 vCPUs (AMD EPYC).", "Together these used 2.6 vCPU-hours.", "Its runs, timed or not, include those on the perfect crystal, but not any shared ones behind its element's energy."]}}